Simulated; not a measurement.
{"formula": "LiAgNpBr6", "space_group": "P-31c", "property": "magnetic ground state among collinear orders", "method": {"name": "r²SCAN+rVV10", "program": "dft", "known_error": "On compounds of Ce, Yb and the actinides in our tests, it told rightly whether a magnet has a net moment or is an antiferromagnet in 29 of 41, and gave moments to 30 of 43 that have no magnetic order."}, "notes": ["The moments are spins alone, and a site's is that within a sphere whose radius is about 0.4 of its atom's shortest bond.", "The values with spin–orbit coupling rest on a further run, with no atom moved and the spins started along c. All the others leave it out. A small change in an actinide's spin doesn't show that the coupling matters little.", "A partly filled 5f shell has several states in r²SCAN, and a calculation can end in one that is up to 0.1 eV per atom above the lowest, with another gap and another ranking of the magnetic orders.", "The moments on neptunium are the spins alone, without the orbital moment, which opposes the spin and is usually as large or larger. The real moments on neptunium, and their order, may be quite different, or they may vanish.", "r²SCAN puts the filled 5f levels of neptunium too high and the empty ones too low, so the real gap may be much wider than r²SCAN's, as it was by 1.5 to 2 eV in our tests of three dioxides."], "caution": "Some of these results are doubtful; see the notes after them.", "values": {"magnetic_order": "ferromagnetic", "kind_of_order_is_decided_in_this_method": false, "net_moment_μB_per_formula_unit": 3.0, "magnetisation_T": 0.14, "site_moments_μB": {"Np": 2.98}, "with_spin_orbit": {"sizes_of_spin_moments_μB": {"Np": 2.83}, "net_spin_moment_μB_per_formula_unit": 2.88}, "without_it_on_the_same_k_points": {"sizes_of_spin_moments_μB": {"Np": 2.98}, "net_spin_moment_μB_per_formula_unit": 3.0}, "list_of_orders": [{"order": "spins opposed in 2/3 of the Np–Np pairs at 6.86 Å and 2/3 at 7.46 Å", "energy_meV_per_magnetic_atom": -0.2}, {"order": "spins opposed in 2/3 of the Np–Np pairs at 6.86 Å and half at 7.46 Å", "energy_meV_per_magnetic_atom": -0.1}, {"order": "parallel spins", "energy_meV_per_magnetic_atom": 0}, {"order": "spins opposed in none of the Np–Np pairs at 6.86 Å and half at 7.46 Å", "energy_meV_per_magnetic_atom": 0.1}]}, "structure": {"cell": {"a": 6.857, "c": 12.65}, "sites": [["Li", "2c", "1/3", "2/3", 0.25], ["Ag", "2b", 0, 0, 0], ["Np", "2d", "2/3", "1/3", 0.25], ["Br", "12i", 0.005, 0.3469, 0.1257]], "relaxed_in": "r²SCAN+rVV10", "starting_structure": "a calculated one from the Alexandria database"}, "ground_state": {"method": "r²SCAN+rVV10", "program": "dft", "energy_above_hull_meV_per_atom": 5}, "notes_on_the_results": {"notes": ["By their coarse meshes of k-points, the list's energies can be several meV off.", "The magnetic order is undecided, since the lowest states are too close to rank with confidence. One of them has opposed spins and no net moment, and the values are for another.", "No state is clearly lower than this one, of those found from seven collinear starts. The list's distances and energies, per Np, are from rougher runs with fewer k-points, on the structure relaxed from parallel spins. With the full k-points, and relaxed only where that promised a gain, the best other state lies 0.1 meV per Np lower. That is so slight that parallel spins are shown by convention. The list leaves out further states, from +185 up."]}}